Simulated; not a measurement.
{"formula": "Cs2PbZn2Se4", "space_group": "C2/m", "property": "spin–orbit splittings at the band edges", "method": {"name": "r²SCAN with spin–orbit coupling", "program": "dft", "known_error": "In our tests on 11 semiconductors with no atom heavier than tellurium, r²SCAN's split-off energies were typically 5% under the measured ones (in Carrier and Wei, arXiv:cond-mat/0403409), while its gaps are usually too narrow, and its spin splittings have had only one test against measurement (Sakano et al., arXiv:1205.3005)."}, "notes": ["The bands, and so the gap, were made self-consistent with spin–orbit coupling, with no atom moved.", "The crystal has an inversion, which with time reversal keeps every level twofold, so no band's spins are split.", "Coordinates of k are in the reciprocal axes of the conventional cell.", "The remaining notes are on the crystal's structure and ground state.", "Without spin–orbit coupling, the gap in r²SCAN+rVV10 of a compound of Pb, Bi or Po can be far wider than the real one, as it is in PbTe and Bi₂Te₃.", "With spin–orbit coupling a gap in r²SCAN+rVV10 is usually too narrow, so it needn't be nearer the real one than the gap without."], "structure": {"cell": {"a": 16.297, "b": 4.223, "c": 8.365, "beta": 109.58}, "sites": [["Cs", "4i", 0.1312, 0, 0.5367], ["Pb", "2a", 0, 0, 0], ["Zn", "4i", 0.3283, 0, 0.0289], ["Se", "4i", 0.2049, 0, 0.1532], ["Se", "4i", 0.4707, 0, 0.2378]], "relaxed_in": "r²SCAN+rVV10", "starting_structure": "a calculated one from the Alexandria database"}, "values": {"r²SCAN_gap_without_the_coupling_eV": 1.69, "r²SCAN_gap_with_the_coupling_eV": 1.49, "valence_top_at": "near k = (0.96, 0.18, −0.5)", "conduction_bottom_at": "zone-boundary point k = (0, 0, 0.5)", "valence_spin_splitting_meV": 0, "valence_spin_splitting_coefficient_α_eV_Å": 0, "conduction_spin_splitting_meV": 0, "conduction_spin_splitting_coefficient_α_eV_Å": 0}, "ground_state": {"method": "r²SCAN+rVV10", "program": "dft", "energy_above_hull_meV_per_atom": 18, "magnetic_order": "none"}, "notes_on_the_results": {"notes": ["Without the coupling, neither edge is a threefold level that lies clear of the other bands, so no split-off energy is given."]}, "run_times": {"this_property": ["r²SCAN single point, 2 runs (9 atoms): 9 s (36 k-points) and 22 s (160 k-points) on 4 vCPUs (Intel Xeon).", "r²SCAN single point with band energies (9 atoms, 36 k-points, bands at 86 k-points): 11 s on 16 vCPUs (Intel Xeon).", "r²SCAN single point with band energies, 2 runs (9 atoms, 36 k-points): 17 s (bands at 54 k-points) and 24 s (bands at 45 k-points) on 4 vCPUs (Intel Xeon).", "r²SCAN+SOC single point with band energies (9 atoms, 36 k-points, with a search for the band edges over many further k-points): 18 s on 16 vCPUs (Intel Xeon).", "Together these used 13 vCPU-minutes."]}}